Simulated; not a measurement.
{"material": "amorphous Si₇₆Ba₁₇B₇ oxide", "nominal_atomic_percent": {"B": 2.5, "Ba": 6.08, "O": 64.22, "Si": 27.19}, "how_its_cells_were_made": "The learned potential PET-MAD-S 1.6 cooled 6 melts of about 99 atoms (starting temperature 4300 to 4500 K) at 120 K/ps, with its pressure corrected to DFT's, to 45% of their starting temperature, and then to 300 K in a few ps. VASP, in r²SCAN+rVV10 without spin, then relaxed each glass's atoms and volume at 0 K. Springs kept the hot anions from pairing. So fast a quench leaves more disorder than a real glass has, and the composition may really crystallise or unmix.", "caution": "Some of these results are doubtful; see the notes after them.", "cell": "Number 3 of 6. One cell's values scatter about the glass's.", "atoms_in_the_cell": {"B": 4, "Ba": 6, "O": 66, "Si": 27}, "structure": {"method": "A learned potential's quench, last relaxed in r²SCAN+rVV10 by our DFT code.", "cubic_cell_side_angstrom": 11.564, "positions_angstrom": {"B": [[11.53, 9.71, 9.84], [7.99, 0.65, 4.41], [3.73, 3.55, 6.78], [6.06, 7.39, 8.05]], "Ba": [[10.26, 9.28, 3.1], [6.12, 5.3, 5.1], [6.94, 2.23, 7.95], [2.32, 10.06, 1.52], [1.26, 2.3, 4.52], [7.31, 8.71, 11.21]], "O": [[5.58, 7.6, 6.67], [8.8, 0.97, 10.19], [6.45, 4.55, 10.39], [6.03, 0.67, 9.84], [2.53, 3.34, 6.47], [2.07, 3.68, 10.29], [10.02, 5.02, 1.78], [0.95, 5.3, 2.88], [1.0, 8.09, 2.58], [9.13, 10.3, 1.14], [0.6, 5.01, 0.37], [9.91, 0.86, 7.86], [4.56, 9.08, 1.83], [6.83, 1.19, 3.88], [1.38, 6.14, 9.77], [10.36, 4.36, 4.74], [10.4, 6.16, 8.16], [6.55, 6.07, 8.18], [7.41, 5.28, 1.2], [4.43, 2.07, 3.1], [8.08, 3.52, 5.86], [8.14, 10.66, 8.45], [3.71, 1.76, 10.53], [7.15, 9.68, 6.16], [6.05, 8.34, 8.93], [2.67, 8.47, 9.58], [4.62, 10.17, 6.53], [4.68, 11.12, 3.52], [10.3, 1.48, 0.65], [0.13, 0.06, 6.09], [3.65, 10.82, 10.09], [11.09, 7.91, 6.33], [7.71, 0.9, 1.12], [8.2, 6.62, 10.3], [1.38, 1.61, 0.23], [8.33, 0.69, 5.71], [2.63, 0.18, 5.92], [0.18, 3.01, 2.12], [4.95, 3.77, 6.99], [10.39, 3.68, 7.25], [1.07, 10.27, 10.49], [5.52, 8.81, 4.36], [8.8, 0.02, 3.46], [10.74, 6.81, 3.91], [6.87, 10.19, 2.44], [0.08, 8.46, 9.29], [8.86, 7.52, 1.65], [8.26, 3.11, 0.01], [10.41, 10.45, 9.7], [4.15, 0.8, 8.04], [4.98, 1.13, 5.6], [1.54, 9.36, 5.73], [3.21, 3.26, 1.15], [8.49, 4.42, 8.84], [4.65, 4.65, 3.11], [1.76, 7.31, 7.48], [1.57, 6.87, 4.91], [11.08, 4.21, 9.7], [10.36, 1.9, 5.45], [5.79, 3.23, 1.08], [1.8, 10.55, 8.06], [8.84, 8.28, 7.66], [8.35, 5.74, 3.55], [9.67, 10.33, 6.29], [9.04, 6.39, 5.9], [0.56, 0.4, 2.42]], "Si": [[4.55, 3.43, 2.13], [2.63, 2.59, 11.36], [10.07, 4.61, 8.52], [5.67, 9.06, 5.97], [7.42, 5.55, 9.48], [0.88, 4.75, 10.39], [9.65, 3.33, 5.84], [9.37, 11.52, 9.09], [8.11, 11.15, 1.98], [6.95, 4.03, 0.3], [8.68, 5.98, 1.91], [0.19, 1.53, 1.36], [4.49, 0.63, 9.67], [1.44, 10.79, 6.49], [1.44, 7.54, 9.05], [8.42, 9.74, 7.13], [5.4, 9.72, 2.99], [1.12, 7.84, 6.11], [9.64, 5.78, 4.51], [5.24, 1.01, 3.98], [9.85, 7.19, 7.06], [10.02, 0.43, 6.25], [4.13, 0.15, 6.57], [11.56, 4.59, 1.78], [2.39, 10.07, 9.5], [0.78, 6.8, 3.48], [8.78, 1.6, 0.12]]}}, "density": {"method": "The volume that VASP's r²SCAN+rVV10 gave after the learned potential's quench.", "known_error": "It was 4% from the measured density (root mean square) in 45 oxide glasses and dense films.", "g_per_cm3": 2.88}, "thermal_conductivity": {"method": "Calculated by the harmonic theory of Allen and Feldman, in r²SCAN+rVV10 without spin, by our plane-wave PAW DFT code. That relaxed the cell's atoms again at its volume, to 0.003 eV/Å, and found its force constants by perturbation theory, at 500 eV and Γ. They were interpolated to 4×4×4 wavevectors, with the long-ranged forces of the Born charges. A mode's diffusivity sums its couplings to the others by the heat flux, and we gave that sum's delta function a Gaussian's standard deviation of 1.4 meV, which is four spacings of the lower half of the modes. The modes have Bose–Einstein statistics, and the structure is frozen at every temperature. Anharmonicity, the long free paths of sound waves, any electrons' heat and a film's interfaces are left out.", "known_error": "It usually reads low, and it failed its check on films. For about 55 bulk oxide glasses at room temperature, it gave a median 0.8 of the measured value, and 0.65 to 1.1 for eight in ten. About a quarter of those were measured as diffusivities, which we multiplied by our own heat capacities. For 19 oxide and nitride films the median was 0.8 too, but that range was 0.5 to 1.6, and it predicted the changes between one laboratory's films no better than assuming none. In–Zn and In–Ga–Zn oxides read 0.45 to 0.75, and no oxide of Hf or Zr could be checked. Other temperatures are nearly unchecked, and the cold values can be much lower still, as Si₃N₄'s was at 100 K.", "cautions": ["Some of these results are doubtful; see the notes after them."], "at_300_k_w_per_m_k": 0.662, "along_x_y_and_z_at_300_k_w_per_m_k": [0.578, 0.68, 0.729], "by_temperature_w_per_m_k": {"100 K": 0.336, "150 K": 0.46, "200 K": 0.548, "250 K": 0.613, "300 K": 0.662, "400 K": 0.731, "500 K": 0.775, "600 K": 0.804}, "notes_on_the_results": {"cautions": ["In this cell, some interpolated modes away from Γ are imaginary, and are left out."]}}, "dielectric_response": {"method": "Perturbation theory in r²SCAN+rVV10 by our DFT code, on a shifted 2×2×2 mesh, with the ions' part from the harmonic modes at Γ. One soft mode can dominate that part in a cell.", "known_error": "These weren't themselves checked against measurements. In 356 oxide cells both constants were a median 2% above those of a method in VASP, whose static constant erred by about 25% against measured oxides. That one was 1.6 to 1.8 times too high for five of nine films with much La or Zr, and only 0.4 to 0.6 of the four highest measured constants, those of Nb₂O₅, SrTa₂O₆, LaLuO₃ and a bismuth borate.", "electronic_dielectric_constant": 2.36, "static_dielectric_constant": 6.12, "mean_born_charges_e": {"B": 1.98, "Ba": 2.59, "O": -1.66, "Si": 3.19}}, "notes_on_the_results": {"caution": ["In this cell, as last relaxed in r²SCAN+rVV10 by our DFT code, boron has only two neighbours within 2 Å at 1 of 4 sites. The learned potential's fast quench often leaves such atoms, which a real glass needn't have. In r²SCAN+rVV10, cells with them typically have a harmonic mode at 1,800 to 2,100 cm⁻¹, which cells without them lack."]}, "run_times": ["r²SCAN+rVV10 relaxation, perturbation theory with a field and Allen–Feldman sums in our DFT code (103 atoms): 460 s on 16 vCPUs (AMD EPYC)."]}